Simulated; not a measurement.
{"formula": "FePd4Zn3", "space_group": "P4/mmm", "property": "plasma frequency and Fermi velocity", "method": {"name": "r²SCAN", "program": "The DFT code and BoltzTraP2 26.3.1", "known_error": "In our tests on 28 metals, its plasma frequencies missed the measured ones by 13% in the median and were mostly too high, most of all in the magnets Fe and FeSn, at 1.7 and 2.6 times the measured."}, "notes": ["BoltzTraP2 interpolated the bands from 684 irreducible k-points. The sums over the Fermi surface are at 300 K, without spin–orbit coupling. The plasma frequency is Drude's, unscreened. All electrons are taken to have one mean free path λ, which isn't calculated. Correlations that make electrons heavier are left out.", "These are the figures of the magnetic order that is given, and can change much with that order.", "The remaining notes are on the crystal's structure and ground state.", "r²SCAN puts the magnetic metals Cr, Fe and Co too low in energy beside many of their compounds, so one that has been made can seem unstable, most of all where that element is among its competing phases.", "r²SCAN can give a metal moments that are too large, or that the real one lacks, and can choose the wrong order."], "structure": {"cell": {"a": 2.843, "c": 13.744}, "sites": [["Fe", "1a", 0, 0, 0], ["Pd", "2h", 0.5, 0.5, 0.1267], ["Pd", "2h", 0.5, 0.5, 0.3757], ["Zn", "1b", 0, 0, 0.5], ["Zn", "2g", 0, 0, 0.2511]], "relaxed_in": "r²SCAN", "starting_structure": "a calculated one from the Alexandria database"}, "values": {"plasma_frequency_eV": 5.15, "rms_fermi_velocity_1e5_m_per_s": 6.12, "resistivity_times_mean_free_path_1e-16_ohm_m2": 13.0, "lowest_plasma_frequency_eV": 5.11, "highest_plasma_frequency_eV": 5.17, "resistivity_times_mean_free_path_along_best_axis_1e-16_ohm_m2": 11.9, "resistivity_times_mean_free_path_along_worst_axis_1e-16_ohm_m2": 16.3}, "ground_state": {"method": "r²SCAN", "program": "dft", "energy_above_hull_meV_per_atom": 18, "magnetic_order": "antiferromagnetic"}, "notes_on_the_results": {"notes": ["The plasma frequency is 5.17 eV in the ab plane and 5.11 along c, with a root mean square of 5.15. On their own k-mesh, these sums have 0.38 states per eV and atom at the Fermi level.", "The resistivity times λ is 11.9 × 10⁻¹⁶ Ω m² in the ab plane and 16.3 along c, with a harmonic mean of 13.0."]}, "run_times": {"this_property": ["r²SCAN single point with band energies, 8 runs (16 atoms, 392 k-points, spin-polarised): from 15 s (bands at 55 k-points) to 76 s (bands at 320 k-points) on 16 vCPUs (AMD EPYC), summing to 6.9 min.", "BoltzTraP2, band interpolation and Boltzmann transport, 4 runs (16 atoms, 28 bands): from 9 s (55 irreducible k-points) to 18 s (684 irreducible k-points) on 4 vCPUs (AMD EPYC), summing to 56 s.", "Together these used 1.9 vCPU-hours."]}}